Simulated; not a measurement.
{"formula": "Zr2Rh3Ge", "space_group": "P6_3/mmc", "property": "orbital make-up of the electronic states", "method": {"name": "r²SCAN, with Löwdin's projections of the states", "program": "our DFT code", "known_error": "In our tests on 61 crystals, our DFT code and VASP agreed within 0.05 eV on a centre and 1 point on a share nine times in ten, but another choice of orbitals often changes a share by 10 to 60% of itself, and typically moves a centre by 0.1 eV, or by 0.3 for an early metal's d and 0.7 for a metal's p."}, "notes": ["Our DFT code projects the states on free atoms' orbitals, made orthogonal by Löwdin's method, and our own script averages over energy, so counts and shares are approximate.", "A shell's centre is the mean energy of the middle 80% of its filled states, over all its element's atoms, and its marks are the means around their 10% and 90% points. Its count includes its share of the bonds, so a formally empty shell has one too.", "Energies are from the Fermi level, and states are counted down to −12 eV, or −17 for Zr 4d, Ge 4s and Ge 4p. A shell may have gaps between its marks, so its centre is a mean and needn't be a level. Weight in a distant band can pull a mark far out, and the centre too.", "Densities of states are of both spins, and are converged to about 5%, except beside narrow peaks and in dips. Those at the Fermi level are averaged over about 0.1 eV, so beside a steep edge they take in its tail.", "The rest of the states lies in shells that aren't named, such as most elements' outer s, or in no orbital, as between the atoms. Most metals' empty p shells aren't projected on, so their neighbours' counts and shares take in part of that weight."], "structure": {"cell": {"a": 5.344, "c": 7.895}, "sites": [["Zr", "4f", "1/3", "2/3", 0.0603], ["Rh", "6h", 0.8301, 0.6602, 0.25], ["Ge", "2a", 0, 0, 0]], "relaxed_in": "r²SCAN", "starting_structure": "a calculated one from the Alexandria database"}, "values": {"filled_shells": {"Zr 4d": {"electrons_per_atom": 2.9, "centre_eV": -2.57, "lower_mark_eV": -5.1, "upper_mark_eV": -0.4}, "Rh 4d": {"electrons_per_atom": 8.3, "centre_eV": -3.04, "lower_mark_eV": -5.0, "upper_mark_eV": -1.1}, "Ge 4s": {"electrons_per_atom": 1.3, "centre_eV": -9.74, "lower_mark_eV": -10.5, "upper_mark_eV": -4.0}, "Ge 4p": {"electrons_per_atom": 2.9, "centre_eV": -4.09, "lower_mark_eV": -6.0, "upper_mark_eV": -0.7}}, "states_at_the_fermi_level_per_eV_per_atom": 0.6, "mean_states_per_eV_per_atom_in_ranges_from_the_fermi_level": {"−1.5 to 0 eV": 0.84, "−0.3 to 0 eV": 0.63, "0 to 0.3 eV": 0.68, "0 to 1.5 eV": 0.84}, "shares_at_the_fermi_level_percent": {"Zr 4d": 43, "Rh 4d": 33, "Ge 4p": 10, "Ge 4s": 1, "the rest": 13}, "states_at_the_fermi_level_per_eV_per_atom_of_its_element": {"Zr 4d": 0.77, "Rh 4d": 0.4, "Ge 4s": 0.023, "Ge 4p": 0.35}}, "ground_state": {"method": "r²SCAN", "program": "our DFT code", "energy_above_hull_meV_per_atom": 99, "magnetic_order": "none"}, "notes_on_the_results": {"notes": ["Within 1.5 eV of the Fermi level the density of states, per eV and atom and averaged over about 0.1 eV, is highest (1.47) at −1.25 eV. Within 1.5 eV of the Fermi level it is lowest (0.51) at −0.75 eV."]}, "run_times": {"this_property": ["Our DFT code, r²SCAN single point with density of states (12 atoms, 320 k-points, 1,764-point k-mesh for the density of states): 21 s on 16 vCPUs (Intel Xeon)."]}}